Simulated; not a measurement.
{"formula": "WCrRh6", "space_group": "P4/mmm", "property": "magnetic moments under pressure", "method": {"name": "r²SCAN, from cells of slightly less and more volume with the shape and atoms relaxed, at 0 K", "program": "dft", "known_error": "In our tests of r²SCAN on three strongly magnetic metals, the net moment's fall with pressure was within 12% of the measured one in two of them, but three times too small in YFe₂, and in 29 crystals whose d ln m/d ln V was 1 or more, another meta-GGA found no magnetic order in half, and typically differed by a factor of two in the rest."}, "notes": ["The values leave out spin–orbit coupling.", "The remaining notes are on the crystal's structure and ground state.", "r²SCAN puts the magnetic metals Cr, Fe and Co too low in energy beside many of their compounds, so one that has been made can seem unstable, most of all where that element is among its competing phases.", "A non-collinear magnetic order, of which none was calculated, may be lower.", "r²SCAN can give a metal moments that are too large, or that the real one lacks, and can choose the wrong order."], "values": {"log_moment_slope_with_log_volume": 1.71, "hydrostatic_bulk_modulus_GPa": 267}, "structure": {"cell": {"a": 5.39, "c": 3.813}, "sites": [["W", "1a", 0, 0, 0], ["Cr", "1c", 0.5, 0.5, 0], ["Rh", "2f", 0, 0.5, 0], ["Rh", "4k", 0.2487, 0.2487, 0.5]], "relaxed_in": "r²SCAN", "starting_structure": "a calculated one from the Alexandria database"}, "ground_state": {"method": "r²SCAN", "program": "dft", "energy_above_hull_meV_per_atom": 8, "magnetic_order": "ferromagnetic"}, "notes_on_the_results": {"notes": ["With 2% less and more volume (steps of 0.02 in ln V), and the shape and atoms relaxed, in the same magnetic order, the pressure changes by +5.62 and −5.06 GPa, which is a bulk modulus of 267 GPa. Each 1% of volume changes a by 0.34% and c by 0.32%.", "The integral of the spin density's size, which is 0.51 μB per atom, changes by −3.41% when squeezed and by +3.42% when stretched, so d ln m/d ln V is 1.71. The net moment changes by −0.041 and +0.041 μB per formula unit."]}, "run_times": {"this_property": ["r²SCAN relaxation in a fixed cell, 5 runs (8 atoms, 784 k-points, spin-polarised): from 13 s (1 step) to 26 s (3 steps) on 16 vCPUs (Intel Xeon), summing to 96 s."]}}